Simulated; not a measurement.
{"formula": "Ba5Ca4", "space_group": "I4/mmm", "property": "electric field gradients and quadrupole couplings", "method": {"name": "r²SCAN", "program": "dft", "known_error": "In our tests on 74 crystals, 83 quadrupole couplings of various elements lay typically 10% from the measured ones, and within 25% four times in five, though small ones can be far off."}, "notes": ["The gradients are for atoms at rest. Vzz is the tensor's principal value of largest size. A coupling is the size of eQVzz/h, for the isotope's tabulated quadrupole moment Q (Stone, IAEA, INDC(NDS)-0833, 2021). A site's number counts its element's sites in the structure's order."], "caution": "Some of these results are doubtful; see the notes after them.", "structure": {"cell": {"a": 14.534, "c": 4.786}, "sites": [["Ba", "2a", 0, 0, 0], ["Ba", "8i", 0.3224, 0, 0], ["Ca", "8h", 0.3255, 0.3255, 0]], "relaxed_in": "r²SCAN", "starting_structure": "a calculated one from the Alexandria database"}, "values": {"sites": {"Ba1": {"Vzz_1e21_V_per_m2": -0.69, "asymmetry": 0.71, "Vzz_axis": "at right angles to c", "isotope": "137Ba", "quadrupole_coupling_size_MHz": 3.91, "highest_NQR_line_MHz": 2.11}, "Ba2": {"Vzz_1e21_V_per_m2": 1.19, "asymmetry": 0.91, "Vzz_axis": "at right angles to c", "isotope": "137Ba", "quadrupole_coupling_size_MHz": 6.77, "highest_NQR_line_MHz": 3.82}, "Ca": {"Vzz_1e21_V_per_m2": 0.87, "asymmetry": 0.71, "isotope": "43Ca", "quadrupole_coupling_size_MHz": 0.854, "highest_NQR_line_MHz": 0.173}}}, "ground_state": {"method": "r²SCAN", "program": "dft", "energy_above_hull_meV_per_atom": 21, "magnetic_order": "none", "kind_of_order_is_decided_in_this_method": false}, "notes_on_the_results": {"notes": ["At Ca, a coarser mesh of k-points may change the gradient by up to a quarter, or by 0.04 × 10²¹ V/m² where it is small.", "Where the asymmetry is near 1, Vzz's sign and axis say little.", "The remaining notes are on the crystal's structure and ground state.", "The magnetic order is undecided, since the lowest states are too close to rank with confidence. No moments are counted, by the atomic spheres and the net moment, but the run that gives the ground state's energy is spin-polarised, which the real crystal may not be. Its spin density's absolute value adds up to 0.48 μB per atom. Other results here may be for a state without spin. A rougher run with a net moment of 1 μB held in the primitive cell lay 13.6 meV per atom lower, so a state with moments probably lies lower.", "In its magnetic order, a distortion strains the crystal by up to 1.1% and shifts atoms by up to 0.03 Å, which is averaged out in the structure that is given."]}, "run_times": {"this_property": ["r²SCAN single point with electric field gradients, 2 runs (9 atoms): 15 s (375 k-points) and 23 s (768 k-points) on 16 vCPUs (AMD EPYC)."]}}